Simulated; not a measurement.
{"material": "BiSc₀.₂₅Lu₀.₇₅O₃/Ba₀.₅Sr₀.₅Zr₀.₅Ti₀.₅O₃ on Ba₀.₅Sr₀.₅Zr₀.₅Ti₀.₅O₃(001)", "family": "junctions of perovskite oxides", "design": {"substrate": "Ba0.5Sr0.5Zr0.5Ti0.5O3", "face": "001", "first": "BiSc0.25Lu0.75O3", "second": "Ba0.5Sr0.5Zr0.5Ti0.5O3"}, "junction": "BiSc₀.₂₅Lu₀.₇₅O₃/Ba₀.₅Sr₀.₅Zr₀.₅Ti₀.₅O₃ on Ba₀.₅Sr₀.₅Zr₀.₅Ti₀.₅O₃(001)", "structure": "perovskite", "substrate": "Ba₀.₅Sr₀.₅Zr₀.₅Ti₀.₅O₃", "face": "(001)", "method": {"program": "dft", "version": "0.2.0 for most permittivities and relaxations of superlattices", "settings": "PAW at 520 eV. Each layer is relaxed in r²SCAN as a strained bulk crystal. Its band edges are those of a dielectric-dependent hybrid, which is PBE0 with its share of exact exchange set once to the inverse of the layer's electronic permittivity in r²SCAN. r²SCAN adds the shifts from a finer k-mesh and from spin–orbit coupling. The potentials at the atoms of an r²SCAN superlattice line up the two layers, whose middles are held while the interfaces relax, and the barriers are the mean of its two interfaces'."}, "check_against_measurements": {"summary": "The barrier for holes was compared with five measured junctions (Schafranek et al., 2011; Treske et al., 2015; Baniecki et al., 2017; Kim et al., 2019; Hoffmann et al., 2026), which are too few for a verdict. Two of the five are photoemission values that their authors think 0.3 and 0.4 eV too small, and two more junctions were left out since laboratories disagree. Its mean error was 0.58 eV in a value, more than the measured values' mean size of 0.34 eV, and 0.43 eV in a change between two junctions, which beats predicting no change (0.73 eV) only through one of the five. Two barriers calculated as 1.1 eV were measured as 0.16 and 0.30 eV, and one calculated as −0.54 eV as 0.15 eV. HSE06, which hadn't been chosen beforehand, did better on the same five, with 0.37 eV in a value and 0.16 eV in a change. The barrier for electrons did worse than predicting no change, with a mean error of 1.2 eV on six junctions, whose values were derived from valence offsets and gaps, or from tunnelling fits that their authors call underestimates (Kim et al., 2017 and 2019; Cho et al., 2021). Alloys and the gaps are unchecked.", "properties": {"barrier for holes": {"bar": "missed, with too few cases, an error in a change of 0.43 eV, against a bar of 0.35 and 0.73 for predicting no change, and an error in a value of 0.58 eV, against a bar of 0.17", "least_change_taken_as_resolved": "0.75 eV"}}, "failed": {"barrier for electrons": "an error in a change of 0.83 eV, against a bar of 0.13 and 0.27 for predicting no change"}}, "warnings": "An alloy is one small ordered cell, the interfaces are undoped, and the atoms don't vibrate. Whether a layer could be grown, or would relax its strain, separate or take another structure, is untested. Each bulk layer keeps a centre of inversion, so a ferroelectric is calculated unpolarised. The superlattice's free planes can polarise. In five junctions with a titanate, barring their moves in the plane changed the r²SCAN line-up by up to 0.05 eV. Relaxed in the DFT code's r²SCAN, eleven alloys' lattice constants lay from 0.1% below to 0.8% above the interpolated ones, so an alloy's strains can be out by that much. Two B cations in equal amounts are in rock-salt order, whose gap may be far from a random alloy's. The layers share an AO plane at one interface and a BO₂ plane at the other, and the barriers are the mean of the two. Those planes leave no charge even where the cations' valences differ, so any electron gas is left out.", "definitions": "The barrier for electrons is the second layer's conduction edge less the first's, and that for holes is the first's valence edge less the second's. Of the four methods, the last is the result, and the only one that the check against measurements speaks of. The substrate only sets the lattice in the plane. Strain is positive under tension, against a lattice that in an alloy is interpolated linearly between calculated ones.", "barriers_from_the_first_layer_into_the_second_eV": {"r²SCAN": {"electrons": -1.151, "holes": 0.806}, "HSE06": {"electrons": -0.963, "holes": 1.044}, "dielectric-dependent hybrid": {"electrons": -0.927, "holes": 1.096}, "that hybrid with spin–orbit coupling": {"electrons": -0.424, "holes": 1.09}}, "calculated_alignment": "staggered (type II)", "layers": [{"material": "BiSc₀.₂₅Lu₀.₇₅O₃", "is_an_ordered_model_of_an_alloy": true, "strains_along_the_cell_vectors_in_the_plane_percent": [-1.78, -1.78], "principal_strains_in_the_plane_percent": [-1.78, -1.78], "strain_along_the_growth_percent": 1.52, "mean_bonds_A": {"Sc–O": 2.131, "Lu–O": 2.209}, "mean_B_O_B_angles_degrees": {"in the plane": 138.4, "across the plane": 139.7}, "electronic_permittivity_r2scan": 5.62, "share_of_exact_exchange": 0.178, "orbitals_of_the_edges_r2scan": {"valence": {"O 2p": 0.769, "Lu 4f": 0.033, "Bi 6s": 0.184, "Bi 6p": 0.01}, "conduction": {"O 2s": 0.147, "O 2p": 0.14, "Sc 3d": 0.058, "Lu 6s": 0.019, "Lu 5d": 0.105, "Bi 6p": 0.521}}, "gap_eV": {"r²SCAN": 3.223, "HSE06": 3.867, "dielectric-dependent hybrid": 4.071, "that hybrid with spin–orbit coupling": 3.558}, "structure_before_relaxing_A": {"symbols": ["O", "O", "O", "O", "O", "O", "O", "O", "O", "O", "O", "O", "Sc", "Lu", "Lu", "Lu", "Bi", "Bi", "Bi", "Bi"], "cell": [[5.733, 0.0, 0.0], [0.0, 5.733, 0.0], [0.0, 0.0, 8.344527]], "positions": [[1.289925, 1.576575, -0.208607], [4.156425, 1.289925, 0.208607], [1.576575, 4.443075, -0.208607], [4.443075, 4.156425, 0.208607], [0.286658, 0.0, 2.086132], [2.579842, 2.8665, 2.086132], [1.289925, 1.576575, 4.380871], [4.156425, 1.289925, 3.963656], [1.576575, 4.443075, 4.380871], [4.443075, 4.156425, 3.963656], [-0.286658, 0.0, 6.258395], [3.153158, 2.8665, 6.258395], [0.0, 0.0, 0.0], [2.8665, 2.8665, 0.0], [0.0, 0.0, 4.172264], [2.8665, 2.8665, 4.172264], [2.8665, 0.0, 2.086132], [0.0, 2.8665, 2.086132], [2.8665, 0.0, 6.258395], [0.0, 2.8665, 6.258395]]}, "structure_after_relaxing_A": {"symbols": ["O", "O", "O", "O", "O", "O", "O", "O", "O", "O", "O", "O", "Sc", "Lu", "Lu", "Lu", "Bi", "Bi", "Bi", "Bi"], "cell": [[5.733, 0.0, 0.0], [-0.0, 5.733, 0.0], [-0.000425, -0.014246, 8.380711]], "positions": [[0.993441, 1.756163, 7.896083], [3.953793, 1.040937, 0.514804], [1.778782, 4.677817, 7.865908], [4.739134, 3.962591, 0.484629], [0.732346, 0.206097, 2.04465], [2.118413, 3.063841, 2.089163], [1.016343, 1.817638, 4.760376], [3.872896, 1.023243, 3.632121], [1.859679, 4.695511, 4.74859], [4.716232, 3.901116, 3.620336], [5.000229, -0.220344, 6.336062], [3.614162, 2.654913, 6.291548], [0.0, -0.0, -0.0], [2.8665, 2.8665, 0.0], [-0.000213, -0.007123, 4.190356], [2.866287, 2.859377, 4.190356], [2.929352, -0.201506, 2.060684], [-0.057906, 2.654084, 2.0438], [2.803223, 0.187259, 6.320027], [0.05748, 3.06467, 6.336911]]}}, {"material": "Ba₀.₅Sr₀.₅Zr₀.₅Ti₀.₅O₃", "is_an_ordered_model_of_an_alloy": true, "strains_along_the_cell_vectors_in_the_plane_percent": [0.0, 0.0], "principal_strains_in_the_plane_percent": [0.0, 0.0], "strain_along_the_growth_percent": 0.16, "mean_bonds_A": {"Zr–O": 2.089, "Ti–O": 1.97}, "mean_B_O_B_angles_degrees": {"in the plane": 176.3, "across the plane": 174.8}, "electronic_permittivity_r2scan": 4.97, "share_of_exact_exchange": 0.201, "orbitals_of_the_edges_r2scan": {"valence": {"O 2p": 0.997}, "conduction": {"O 2p": 0.013, "Zr 4d": 0.311, "Ti 3d": 0.676}}, "gap_eV": {"r²SCAN": 2.878, "HSE06": 3.948, "dielectric-dependent hybrid": 4.24, "that hybrid with spin–orbit coupling": 4.225}, "structure_before_relaxing_A": {"symbols": ["O", "O", "O", "O", "O", "O", "O", "O", "O", "O", "O", "O", "Zr", "Ti", "Ti", "Zr", "Ba", "Sr", "Ba", "Sr"], "cell": [[5.733, 0.0, 0.0], [0.0, 5.733, 0.0], [0.0, 0.0, 8.107]], "positions": [[1.289925, 1.576575, -0.202692], [4.156425, 1.289925, 0.202692], [1.576575, 4.443075, -0.202692], [4.443075, 4.156425, 0.202692], [0.286626, 0.0, 2.02675], [2.579874, 2.8665, 2.02675], [1.289925, 1.576575, 4.256192], [4.156425, 1.289925, 3.850808], [1.576575, 4.443075, 4.256192], [4.443075, 4.156425, 3.850808], [-0.286626, 0.0, 6.08025], [3.153126, 2.8665, 6.08025], [0.0, 0.0, 0.0], [2.8665, 2.8665, 0.0], [0.0, 0.0, 4.0535], [2.8665, 2.8665, 4.0535], [2.8665, 0.0, 2.02675], [0.0, 2.8665, 2.02675], [2.8665, 0.0, 6.08025], [0.0, 2.8665, 6.08025]]}, "structure_after_relaxing_A": {"symbols": ["O", "O", "O", "O", "O", "O", "O", "O", "O", "O", "O", "O", "Zr", "Ti", "Ti", "Zr", "Ba", "Sr", "Ba", "Sr"], "cell": [[5.733, 0.0, 0.0], [0.0, 5.733, 0.0], [-0.000214, 0.000951, 8.119632]], "positions": [[1.450448, 1.501348, 8.03522], [4.271161, 1.489498, 0.035944], [1.461626, 4.244452, 8.083688], [4.282338, 4.232603, 0.084412], [0.069967, 0.042719, 2.089672], [2.768468, 2.837104, 1.970174], [1.362815, 1.419862, 4.142814], [4.352885, 1.40235, 4.027779], [1.379902, 4.331601, 4.091853], [4.369972, 4.314088, 3.976818], [5.662819, -0.041768, 6.02996], [2.964319, 2.896847, 6.149458], [-0.0, 0.0, 0.0], [2.8665, 2.8665, 0.0], [-0.000107, 0.000475, 4.059816], [2.866393, 2.866975, 4.059816], [2.870259, -0.002106, 2.029953], [0.007274, 2.860866, 2.030211], [2.862528, 0.003057, 6.089678], [-0.007487, 2.873084, 6.089421]]}}], "superlattice": {"thicknesses_A": {"Ba₀.₅Sr₀.₅Zr₀.₅Ti₀.₅O₃": 22.3, "BiSc₀.₂₅Lu₀.₇₅O₃": 27.2}, "atoms_held": [1, 3, 6, 8, 11, 14, 17, 20, 23, 26, 29, 31, 34, 36, 39, 42, 45, 48, 51, 53, 56, 59, 63, 66, 70, 73, 76, 79, 82, 85, 89, 92, 95, 98, 102, 105, 108, 111, 115, 118], "structure_before_relaxing_A": {"symbols": ["O", "O", "O", "O", "O", "O", "O", "O", "O", "O", "O", "O", "O", "O", "O", "O", "O", "O", "O", "O", "O", "O", "O", "O", "O", "O", "O", "O", "O", "O", "O", "O", "O", "Zr", "Zr", "Zr", "Ti", "Ti", "Ti", "Ti", "Ti", "Zr", "Zr", "Zr", "Ba", "Ba", "Ba", "Sr", "Sr", "Sr", "Ba", "Ba", "Sr", "Sr", "Sr", "O", "O", "O", "O", "O", "O", "O", "O", "O", "O", "O", "O", "O", "O", "O", "O", "O", "O", "O", "O", "O", "O", "O", "O", "O", "O", "O", "O", "O", "O", "O", "O", "O", "O", "O", "O", "O", "O", "O", "Sc", "Sc", "Sc", "Lu", "Lu", "Lu", "Lu", "Lu", "Lu", "Lu", "Lu", "Lu", "Lu", "Bi", "Bi", "Bi", "Bi", "Bi", "Bi", "Bi", "Bi", "Bi", "Bi", "Bi", "Bi", "Bi"], "cell": [[5.733, 0.0, 0.0], [0.0, 5.733, 0.0], [-0.00197, -0.043684, 49.566299]], "positions": [[1.448692, 1.456713, 49.481887], [1.450448, 1.501348, 8.03522], [1.450234, 1.502299, 16.154852], [4.270947, 1.490449, 8.155576], [4.270733, 1.4914, 16.275208], [1.45987, 4.199817, 49.530355], [1.461626, 4.244452, 8.083688], [1.461412, 4.245403, 16.20332], [4.282124, 4.233554, 8.204044], [4.28191, 4.234505, 16.323676], [0.069967, 0.042719, 2.089672], [0.069753, 0.04367, 10.209304], [0.069539, 0.044621, 18.328936], [2.768468, 2.837104, 1.970174], [2.768254, 2.838055, 10.089806], [2.76804, 2.839006, 18.209438], [1.362815, 1.419862, 4.142814], [1.362601, 1.420813, 12.262446], [1.362387, 1.421764, 20.382078], [4.352885, 1.40235, 4.027779], [4.352671, 1.403301, 12.147411], [4.352457, 1.404252, 20.267043], [1.379902, 4.331601, 4.091853], [1.379688, 4.332552, 12.211485], [1.379474, 4.333503, 20.331117], [4.369972, 4.314088, 3.976818], [4.369758, 4.315039, 12.09645], [4.369544, 4.31599, 20.216082], [5.662819, 5.691232, 6.02996], [5.662605, 5.692183, 14.149592], [2.964319, 2.896847, 6.149458], [2.964105, 2.897798, 14.26909], [2.963891, 2.898749, 22.388722], [-0.0, 0.0, 0.0], [-0.000214, 0.000951, 8.119632], [-0.000428, 0.001902, 16.239264], [2.866286, 2.867451, 8.119632], [2.866072, 2.868402, 16.239264], [-0.000107, 0.000475, 4.059816], [-0.000321, 0.001426, 12.179448], [-0.000535, 0.002377, 20.29908], [2.866393, 2.866975, 4.059816], [2.866179, 2.867926, 12.179448], [2.865965, 2.868877, 20.29908], [2.870259, 5.730894, 2.029953], [2.870045, -0.001155, 10.149585], [2.869831, -0.000204, 18.269217], [0.007274, 2.860866, 2.030211], [0.00706, 2.861817, 10.149843], [0.006846, 2.862768, 18.269475], [2.862528, 0.003057, 6.089678], [2.862314, 0.004008, 14.20931], [5.725513, 2.873084, 6.089421], [5.725299, 2.874035, 14.209053], [5.725085, 2.874986, 22.328685], [0.993171, 1.769463, 23.939538], [0.992746, 1.755217, 32.320248], [0.992321, 1.740971, 40.700959], [3.953098, 1.039991, 24.93897], [3.952673, 1.025745, 33.31968], [3.952248, 1.011499, 41.700391], [3.953793, 1.040937, 0.514804], [1.778512, 4.691117, 23.909362], [1.778087, 4.676871, 32.290074], [1.777662, 4.662625, 40.670784], [4.738439, 3.961645, 24.908794], [4.738014, 3.947399, 33.289505], [4.737589, 3.933153, 41.670216], [4.739134, 3.962591, 0.484629], [0.731651, 0.205151, 26.468815], [0.731226, 0.190905, 34.849526], [0.730801, 0.176659, 43.230237], [2.117718, 3.062895, 26.513328], [2.117293, 3.048649, 34.894039], [2.116868, 3.034403, 43.27475], [1.015648, 1.816692, 29.184542], [1.015223, 1.802446, 37.565252], [1.014798, 1.7882, 45.945964], [3.872201, 1.022297, 28.056286], [3.871776, 1.008051, 36.436998], [3.871351, 0.993805, 44.817708], [1.858984, 4.694565, 29.172755], [1.858559, 4.680319, 37.553466], [1.858134, 4.666073, 45.934178], [4.715537, 3.90017, 28.044502], [4.715112, 3.885924, 36.425212], [4.714687, 3.871678, 44.805924], [4.999959, 5.525956, 22.379516], [4.999534, 5.51171, 30.760228], [4.999109, 5.497464, 39.140939], [4.998684, 5.483218, 47.521649], [3.613467, 2.653967, 30.715714], [3.613042, 2.639721, 39.096424], [3.612617, 2.625475, 47.477135], [-0.000695, -0.000946, 24.424165], [-0.00112, -0.015192, 32.804876], [-0.001545, -0.029438, 41.185588], [2.865805, 2.865554, 24.424165], [2.86538, 2.851308, 32.804876], [2.864955, 2.837062, 41.185588], [2.8665, 2.8665, -0.0], [-0.000908, -0.008069, 28.614522], [-0.001333, -0.022315, 36.995232], [-0.001758, -0.036561, 45.375944], [2.865592, 2.858431, 28.614522], [2.865167, 2.844185, 36.995232], [2.864742, 2.829939, 45.375944], [2.928657, 5.530548, 26.48485], [2.928232, 5.516302, 34.86556], [2.927807, 5.502056, 43.246272], [5.674399, 2.653138, 26.467965], [5.673974, 2.638892, 34.848676], [5.673549, 2.624646, 43.229388], [2.802953, 0.200559, 22.363482], [2.802528, 0.186313, 30.744192], [2.802103, 0.172067, 39.124904], [2.801678, 0.157821, 47.505614], [0.056785, 3.063724, 30.761076], [0.05636, 3.049478, 39.141787], [0.055935, 3.035232, 47.522498]]}, "structure_after_relaxing_A": {"symbols": ["O", "O", "O", "O", "O", "O", "O", "O", "O", "O", "O", "O", "O", "O", "O", "O", "O", "O", "O", "O", "O", "O", "O", "O", "O", "O", "O", "O", "O", "O", "O", "O", "O", "Zr", "Zr", "Zr", "Ti", "Ti", "Ti", "Ti", "Ti", "Zr", "Zr", "Zr", "Ba", "Ba", "Ba", "Sr", "Sr", "Sr", "Ba", "Ba", "Sr", "Sr", "Sr", "O", "O", "O", "O", "O", "O", "O", "O", "O", "O", "O", "O", "O", "O", "O", "O", "O", "O", "O", "O", "O", "O", "O", "O", "O", "O", "O", "O", "O", "O", "O", "O", "O", "O", "O", "O", "O", "O", "O", "Sc", "Sc", "Sc", "Lu", "Lu", "Lu", "Lu", "Lu", "Lu", "Lu", "Lu", "Lu", "Lu", "Bi", "Bi", "Bi", "Bi", "Bi", "Bi", "Bi", "Bi", "Bi", "Bi", "Bi", "Bi", "Bi"], "cell": [[5.733, 0.0, 0.0], [0.0, 5.733, 0.0], [-0.00197, -0.043684, 49.566299]], "positions": [[1.064318, 1.689345, 49.069541], [1.450448, 1.501348, 8.03522], [1.465749, 1.480154, 16.127738], [4.270947, 1.490449, 8.155576], [4.287923, 1.516591, 16.312964], [1.776458, 4.67306, 49.058038], [1.461626, 4.244452, 8.083688], [1.430007, 4.22294, 16.160339], [4.282124, 4.233554, 8.204044], [4.251852, 4.258031, 16.346478], [0.18184, 0.117265, 2.071618], [0.069753, 0.04367, 10.209304], [0.149166, 0.007666, 18.336426], [2.562022, 2.854747, 2.052398], [2.768254, 2.838055, 10.089806], [2.662489, 2.848761, 18.209712], [1.360012, 1.394659, 4.242649], [1.362601, 1.420813, 12.262446], [1.300501, 1.461757, 20.464495], [4.346174, 1.403406, 4.013818], [4.352671, 1.403301, 12.147411], [4.31654, 1.350322, 20.109553], [1.334362, 4.308838, 4.18056], [1.379688, 4.332552, 12.211485], [1.421961, 4.380567, 20.474278], [4.352168, 4.316282, 3.953911], [4.369758, 4.315039, 12.09645], [4.425636, 4.244418, 20.106618], [5.618609, 5.691857, 6.03932], [5.662605, 5.692183, 14.149592], [2.986281, 2.902035, 6.171915], [2.964105, 2.897798, 14.26909], [3.252316, 2.632043, 22.325237], [-0.067864, 0.00179, -0.046156], [-0.000214, 0.000951, 8.119632], [-0.002843, 0.006769, 16.243203], [2.866286, 2.867451, 8.119632], [2.844323, 2.875901, 16.240963], [0.016055, -0.020762, 4.080119], [-0.000321, 0.001426, 12.179448], [0.001102, 0.077386, 20.292938], [2.856772, 2.845709, 4.085179], [2.866179, 2.867926, 12.179448], [2.884231, 2.939548, 20.286017], [2.867915, 5.686902, 2.112913], [2.870045, -0.001155, 10.149585], [2.870699, 0.018184, 18.283962], [0.021563, 2.790502, 2.215865], [0.00706, 2.861817, 10.149843], [-0.002848, 2.892734, 18.252995], [2.865199, -0.006119, 6.115568], [2.862314, 0.004008, 14.20931], [5.718515, 2.86447, 6.13681], [5.725299, 2.874035, 14.209053], [5.780811, 3.067888, 22.251026], [1.002257, 1.827385, 24.145092], [0.992746, 1.755217, 32.320248], [0.99643, 1.734289, 40.682723], [3.886594, 0.964631, 24.566985], [3.952673, 1.025745, 33.31968], [3.954278, 1.005927, 41.67469], [3.958291, 1.030444, 0.103945], [1.833157, 4.740848, 23.912492], [1.778087, 4.676871, 32.290074], [1.776385, 4.653988, 40.6498], [4.758688, 3.98298, 24.832753], [4.738014, 3.947399, 33.289505], [4.742696, 3.925396, 41.639901], [4.78921, 3.926878, 0.276265], [0.754677, 0.181169, 26.479972], [0.731226, 0.190905, 34.849526], [0.74696, 0.170859, 43.186955], [2.10926, 3.172215, 26.537575], [2.117293, 3.048649, 34.894039], [2.105965, 3.029551, 43.23367], [1.024372, 1.822779, 29.18846], [1.015223, 1.802446, 37.565252], [1.04499, 1.762795, 45.923213], [3.873876, 1.049359, 27.980561], [3.871776, 1.008051, 36.436998], [3.880144, 0.989739, 44.780012], [1.854234, 4.7005, 29.171153], [1.858559, 4.680319, 37.553466], [1.845033, 4.645065, 45.906257], [4.678077, 3.945852, 27.953486], [4.715112, 3.885924, 36.425212], [4.719101, 3.873167, 44.747659], [5.287184, 5.665951, 22.304311], [4.992965, 5.514565, 30.747312], [4.999109, 5.497464, 39.140939], [5.049651, 5.461682, 47.436096], [3.624384, 2.662044, 30.710537], [3.613042, 2.639721, 39.096424], [3.634538, 2.624041, 47.36842], [0.140814, 0.026995, 24.39601], [-0.00112, -0.015192, 32.804876], [0.004356, -0.034277, 41.164378], [2.820649, 2.918297, 24.443051], [2.86538, 2.851308, 32.804876], [2.864356, 2.833848, 41.167085], [2.936376, 2.908082, -0.08876], [-0.009564, 0.006702, 28.591566], [-0.001333, -0.022315, 36.995232], [0.027758, -0.045611, 45.309914], [2.886112, 2.866034, 28.622088], [2.865167, 2.844185, 36.995232], [2.861809, 2.839688, 45.315617], [2.934795, 5.511046, 26.430072], [2.928232, 5.516302, 34.86556], [2.943517, 5.497271, 43.219366], [5.703574, 2.691867, 26.365343], [5.673974, 2.638892, 34.848676], [5.670037, 2.615458, 43.190864], [3.102514, 0.314836, 22.499707], [2.793059, 0.184886, 30.741805], [2.802103, 0.172067, 39.124904], [2.828299, 0.208158, 47.466442], [0.07247, 3.066487, 30.760915], [0.05636, 3.049478, 39.141787], [0.067531, 3.027519, 47.487908]]}}, "run_times": ["r²SCAN relaxation of a strained layer in the DFT code, 4 runs (20 atoms): 71 to 229 s each on 16 vCPUs (AMD EPYC, Intel Xeon).", "r²SCAN bands and permittivity of a strained layer in the DFT code, 2 runs (20 atoms): 240 to 338 s each on 16 vCPUs (Intel Xeon).", "r²SCAN, HSE06, dielectric-dependent hybrid and spin–orbit levels of a strained layer in the DFT code, 2 runs (20 atoms): 148 to 300 s each on 16 vCPUs (AMD EPYC, Intel Xeon).", "r²SCAN relaxation of the superlattice (120 atoms): 747 s on 16 vCPUs (Intel Xeon)."]}